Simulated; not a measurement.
{"series": "one dangling bond's passivants (at H106, a dangling bond on O, backed by one Ge) in a stack of GeO₂ on Ge(001), by the passivant", "what_changes": "the passivant", "about": "These values are gathered from the members' own records, and the series may have further members that aren't given here. A pair of members is compared in the methods that have both. The methods disagree on it if two put it in opposite orders, each by more than any stated margin, and it's otherwise too close to tell if one is within that margin. Signs are counted likewise. A percentage is null where the mean size is within the margin. Agreement between methods doesn't show that they're right.", "quantities": [{"quantity": "the energy that passivation takes up, in eV, with atoms exchanged with their elements and the Fermi level at mid-gap in Ge", "methods_and_checks": ["Plane-wave PAW DFT, with waves that fade out about a cutoff of 510 eV and end at 561, the one k-point (¼, ¼, ¼) and 0.01 eV of Gaussian smearing. The meta-GGA r²SCAN and the screened hybrid HSE06 each relaxed all the atoms, at a fixed lattice. The learned potential PET-MAD proposed the forms. Each defect is in its lowest held charge, and a group such as OH is whole unless a note says otherwise. A layer's band edges are calculated apart, in the same functional on a k-mesh, and lined up by the potential at its inner atoms. They are the bulk material's, and lack a thin layer's confinement, though a monolayer's are those of the lone sheet. A crystal's have r²SCAN's shift from spin–orbit coupling, which nothing else has, and a glass's lie in the tails of its bands. Against 10 measured activation energies of H₂'s reaction with dangling bonds and of the H's loss, with zero-point terms, HSE06 was 0.35 eV off on average (16% of their size). That missed our marks, but beat predicting no change between like cases. The others' mean misses were: HISS 0.36 eV (17%), r²SCAN 0.39 eV (18%). At the Si and Ge of a channel, its barriers counted from H₂ in the gas were on average 0.33 eV too low (21%), and its energies to free an H atom 0.48 eV too high (18%). Some of the measured barriers count from H₂ dissolved in the oxide, which could move that first error by 0.1 eV (6%) either way. Those are all in Si, SiGe, SiC or SiO₂, and no other material's, passivant's or step's energy was checked. r²SCAN's anharmonic X–H stretches were on average 2.6% from 12 measured ones, some of them on free surfaces. That failed our check, as it did no better between like cases than predicting no change. Against 10 measured levels of dangling bonds at Si and SiC under SiO₂, HSE06 was 0.58 eV off on average (28% of the gap). That failed our check, as it did no better between like cases than predicting no change. On Si its +1/0 levels were on average 0.31 eV too low (28%), and its 0/−1 levels 0.13 eV too high (12%). On SiC those of a C adatom over a second-layer C, which may not be the measured centre, were 2.01 eV too high (62%). Against 46 measured levels of main-group defects in bulk crystals, placed in the middle of such stacks' channels, HSE06 gave a value for 43, and was 0.13 eV off on average (7% of the gap). That missed our marks, but beat predicting no change between like cases. Against 24 measured levels of transition metals placed likewise, HSE06 was 0.18 eV off on average (13% of the gap). That passed our check. Against 9 measured levels in insulators, which are less surely assigned, HSE06 gave a value for 7, and was 0.54 eV off on average (8% of the insulator's calculated gap), mostly too low. That missed our marks, but beat predicting no change between like cases. Against 36 measured valence offsets at insulators, HSE06 was 0.73 eV off on average (36% of their size), mostly too low. That missed our marks, but beat predicting no change between like cases. HSE06's isotropic hyperfine couplings were a median of 22% from 9 measured ones. That missed our marks, but beat predicting no change between like cases. For GeO₂ on Ge(001), the HSE06 barrier for holes from Ge into amorphous GeO₂, as a mean over its interfaces, is 0.64 eV (16%) under the median of 3 laboratories' measurements, which span 0.9 eV. "], "members": [{"member": "Cl in place of the O", "note": "At mid-gap HSE06 has the charge −1 when bare, and 0 with the passivant.", "HSE06": -1.17, "HISS": -1.33, "r²SCAN": -1.12}, {"member": "F in place of the O", "note": "At mid-gap HSE06 has the charge −1 when bare, and 0 with the passivant.", "HSE06": -3.18, "HISS": -3.4, "r²SCAN": -3.02}, {"member": "H", "note": "At mid-gap HSE06 has the charge −1 when bare, and 0 with the passivant.", "HSE06": -2.71, "HISS": -2.94, "r²SCAN": -2.51}], "agreement": {"margin": 0.05, "all methods": {"on_each_member's_sign": {"agree": 3, "disagree": 0}, "on_each_pair's_order": {"agree": 3, "disagree": 0}}, "HISS against HSE06": {"on_each_member's_sign": {"agree": 3, "disagree": 0}, "on_each_pair's_order": {"agree": 3, "disagree": 0}, "mean_difference": -0.203, "mean_absolute_difference_as_percent_of_the_mean_size": 8.6, "mean_absolute_difference_in_changes_between_members_as_percent_of_their_mean_size": 3.5}, "r²SCAN against HSE06": {"on_each_member's_sign": {"agree": 3, "disagree": 0}, "on_each_pair's_order": {"agree": 3, "disagree": 0}, "mean_difference": 0.137, "mean_absolute_difference_as_percent_of_the_mean_size": 5.8, "mean_absolute_difference_in_changes_between_members_as_percent_of_their_mean_size": 7.5}}}]}